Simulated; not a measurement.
{"formula": "YRu2P2", "space_group": "I4/mmm", "property": "electron–phonon coupling and superconductivity", "method": {"name": "Harmonic phonons and their coupling to the electrons by linear response in r²SCAN, without spin–orbit coupling, and then the isotropic Eliashberg equations, with an assumed μ* of 0.13, the conventional value (arXiv:cond-mat/9604124), which we take at the phonons' root mean square energy", "program": "dft", "known_error": "In our tests on 39 superconductors it gave 0.3 to 5.5 times the measured transition temperature, and typically 1.3 times, on 20 its λ was typically 1.5 times the value inferred from experiment, and a few metals that hardly superconduct, or don't, got transitions of up to 12 K."}, "notes": ["The mesh of phonons stands for a supercell 11 Å wide. The electrons' smearing of 0.4 eV, with which the phonons were calculated, can hide a weak charge-density wave. For the sums over the Fermi surface, the phonons and their coupling were interpolated onto a much denser mesh.", "Our own script gets the gap at 0 K, which is Δ and not 2Δ, from the isotropic transition by Mitrović's fit, the coherence length from that gap, and the penetration depth from λ and the plasma energy, as means over directions for a crystal without defects."], "caution": "Some of these results are doubtful; see the notes after them.", "structure": {"cell": {"a": 4.032, "c": 9.569}, "sites": [["Y", "2a", 0, 0, 0], ["Ru", "4d", 0, 0.5, 0.25], ["P", "4e", 0, 0, 0.3739]], "relaxed_in": "r²SCAN", "starting_structure": "a calculated one from the Materials Project"}, "values": {"electron_phonon_coupling_lambda": 0.4, "lambda_by_the_element_that_moves": {"Y": 0.1, "Ru": 0.17, "P": 0.13}, "three_lowest_branches_share_of_lambda_percent": 27, "most_strongly_coupled_share_of_the_zone_that_gives_half_of_lambda_percent": 33, "superconducting_temperature_K": 0.39, "superconducting_temperature_at_other_mu_star_K": {"0.10": 0.93, "0.16": 0.12}, "superconducting_temperature_anisotropic_K": 0.51, "superconducting_temperature_by_mcmillans_formula_K": 0.45, "superconducting_temperature_by_allen_and_dynes_formula_K": 0.46, "superconducting_gap_meV": 0.059, "london_penetration_depth_nm": 54, "coherence_length_nm": 1400, "sommerfeld_coefficient_with_phonon_enhancement_mJ_per_K2_per_mol_of_formula_units": 6.3, "states_of_both_spins_at_fermi_level_per_eV_per_atom": 0.38, "plasma_energy_eV": 4.3, "root_mean_square_fermi_speed_1e6_m_per_s": 0.54, "coupling_weighted_logarithmic_mean_phonon_energy_meV": 23, "coupling_weighted_root_mean_square_phonon_energy_meV": 28, "lambda_times_mean_square_phonon_energy_meV2": 320, "phonon_energy_below_which_half_of_lambda_lies_meV": 19, "highest_phonon_energy_meV": 59}, "ground_state": {"method": "r²SCAN", "program": "dft", "energy_above_hull_meV_per_atom": 0, "magnetic_order": "none"}, "notes_on_the_results": {"notes": ["The anisotropic transition temperature is from equations that let the gap vary over the Fermi surface, and follow the density of states away from the Fermi level. At a quarter of that temperature, the middle 90% of the states at the Fermi level have gaps of 0.041 to 0.092 meV, a spread of 71% of their mean. With a transition under 1 K, that spread is unsure, and isn't among the values.", "With an eighth of the points on the mesh for the Fermi surface, λ comes out 4% lower, and the transition 0.1 K lower. The full mesh's density of states is within 3% of the converged one. The phonons' own mesh wasn't refined. At q = (0.5, 0, 0.5) in the reciprocal axes of the cell that is given, where a distortion would double the primitive cell, the phonons are merely interpolated, so an instability there could be missed."]}, "run_times": {"this_property": ["r²SCAN single point, 2 runs (5 atoms): 5 s (128 k-points) and 7 s (1,152 k-points) on 4 vCPUs (AMD EPYC).", "r²SCAN relaxation (5 atoms, 512 k-points, 4 steps): 11 s on 4 vCPUs (AMD EPYC).", "r²SCAN DFPT electron–phonon coupling with its ground state, Boltzmann resistivity and Eliashberg equations (5 atoms, 432 k-points, 16-point q-mesh, 8,192-point fine k- and q-mesh): 29 min on 16 vCPUs (AMD EPYC).", "Together these used 7.8 vCPU-hours."]}}